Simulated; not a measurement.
{"material": "amorphous Si₀.₈Ti₀.₂O₁.₂₂N₀.₅₂ on 4H-SiC", "family": "amorphous insulators on GaN and silicon carbide", "design": {"channel": "4H-SiC", "host": "Si", "guest": "Ti", "share": 0.2, "nitrogen": 0.3}, "what": "one periodic stack of amorphous Si₀.₈Ti₀.₂O₁.₂₂N₀.₅₂ and 4H-SiC(0001), with two interfaces", "formula": "Ti8C120H24N24O56Si152", "method": "Quenched from the melt with the learned potential PET-MAD, and partly relaxed in r²SCAN with the channel's inner planes held. The barriers use this stack's line-up, HSE06 edges for the channel, and dielectric-dependent PBE0 edges for the vibrating glass. The channel is two mirrored halves, whose backs are capped with hydrogen and face each other across a gap.", "check_against_measurements": {"summary": "Barriers for holes were compared with 18 photoemission values from three groups, mostly of simple oxides on GaN. A change of insulator within one group's values was 0.63 eV off, against 1.03 eV for predicting no change, but among the metal oxides alone it was hardly better than predicting no change. Barriers for electrons failed the same check (1.6 eV off, no better than no change), and oxynitrides, the interface's own dipole and the other properties are unchecked.", "properties": {"barrier for holes": {"bar": "missed, with an error in a change of 0.63 eV, where 0.5 was allowed and predicting no change gives 1.03", "least_change_taken_as_resolved": "0.65 eV"}}, "failed": {"barrier for electrons": "an error in a change of 1.63 eV, against a bar of 0.50 and 1.60 for predicting no change"}}, "known_limit": "Against 12 measured cases on GaN and SiC, ten of this method's conduction edges were within about 0.8 eV, as often high as low. MgO's was about 3 eV too low, and that of an oxide of Al and Ti 1.5 eV too high. So a change in the barrier for electrons between insulators was no better than predicting none.", "caveats": ["By our own rule, a cell is partly crystallised if its cations' strongest Bragg peak is over half a perfect crystal's. Glassy ones have 0.15 to 0.4 of it, and some lie between.", "The hybrid's gaps of these glasses can miss those of real films by about 2 eV either way. Silica's is 9.9 eV against a measured 8.9 (Afanas'ev and Stesmans, 2000), and MgO's barriers on GaN are 2.3 eV for holes and 0.1 for electrons, against a measured 1.2 and 2.8 (Supardan and colleagues, 2019)."], "against_photoemission": "This very pair wasn't compared. In the check's SiO₂ on 4H-SiC, the insulator's conduction edge over the channel's valence edge is 0.13 eV above one group's measured value, and the barrier for holes is 0.88 eV above one group's measured value. Nitrogen moves the valence edge, and this design may miss by another amount.", "quench_ps": 13.8, "partly_crystallised": false, "strongest_bragg_peak_of_the_cations": 0.171, "barriers_ev": {"electrons": 0.801, "holes": 1.497}, "r2scan_gap_at_one_k_point_ev": 1.437, "largest_force_left_ev_angstrom": 0.121, "structure_from_learned_potential": {"lattice_angstrom": [[9.228, 5.328, 0.0], [-9.228, 5.328, 0.0], [0.0, 0.0, 46.866]], "sites_fractional": [["Si", 0.0005, 0.4975, 0.5835], ["Si", 0.1605, 0.8284, 0.5862], ["Si", 0.0012, 0.0055, 0.5848], ["Si", 0.1646, 0.3328, 0.5823], ["Si", 0.3297, 0.6636, 0.5844], ["Si", 0.3279, 0.1707, 0.5834], ["Si", 0.5018, 0.5013, 0.5833], ["Si", 0.6598, 0.8288, 0.5874], ["Si", 0.4983, 0.9978, 0.5846], ["Si", 0.6595, 0.3296, 0.5825], ["Si", 0.8357, 0.6666, 0.5866], ["Si", 0.8273, 0.1695, 0.5855], ["C", 0.1654, 0.6666, 0.5709], ["C", 0.3295, 0.9985, 0.5735], ["C", 0.163, 0.1667, 0.5692], ["C", 0.3338, 0.501, 0.5708], ["C", 0.496, 0.8308, 0.572], ["C", 0.497, 0.3339, 0.5693], ["C", 0.6697, 0.669, 0.5725], ["C", 0.8283, 0.9995, 0.574], ["C", 0.6621, 0.1638, 0.5702], ["C", 0.8323, 0.4988, 0.5723], ["C", 0.9984, 0.8348, 0.5724], ["C", 0.9956, 0.3303, 0.5705], ["Si", 0.1666, 0.667, 0.5308], ["Si", 0.3325, 0.9994, 0.5316], ["Si", 0.166, 0.1667, 0.53], ["Si", 0.3336, 0.5003, 0.5306], ["Si", 0.4993, 0.8328, 0.5312], ["Si", 0.4993, 0.3334, 0.5301], ["Si", 0.6679, 0.6676, 0.5315], ["Si", 0.8321, 0.9998, 0.532], ["Si", 0.6659, 0.1659, 0.5305], ["Si", 0.8333, 0.5002, 0.5312], ["Si", 0.9996, 0.8336, 0.5315], ["Si", 0.9986, 0.3322, 0.5305], ["C", 0.1667, 0.5, 0.5177], ["C", 0.3333, 0.8333, 0.5177], ["C", 0.1667, 1.0, 0.5177], ["C", 0.3333, 0.3333, 0.5177], ["C", 0.5, 0.6667, 0.5177], ["C", 0.5, 0.1667, 0.5177], ["C", 0.6667, 0.5, 0.5177], ["C", 0.8333, 0.8333, 0.5177], ["C", 0.6667, 1.0, 0.5177], ["C", 0.8333, 0.3333, 0.5177], ["C", 0.0, 0.6667, 0.5177], ["C", 0.0, 0.1667, 0.5177], ["Si", 0.1667, 0.5, 0.4773], ["Si", 0.3333, 0.8333, 0.4773], ["Si", 0.1667, 1.0, 0.4773], ["Si", 0.3333, 0.3333, 0.4773], ["Si", 0.5, 0.6667, 0.4773], ["Si", 0.5, 0.1667, 0.4773], ["Si", 0.6667, 0.5, 0.4773], ["Si", 0.8333, 0.8333, 0.4773], ["Si", 0.6667, 1.0, 0.4773], ["Si", 0.8333, 0.3333, 0.4773], ["Si", 0.0, 0.6667, 0.4773], ["Si", 0.0, 0.1667, 0.4773], ["C", 0.1667, 0.6667, 0.4638], ["C", 0.3333, 0.0, 0.4638], ["C", 0.1667, 0.1667, 0.4638], ["C", 0.3333, 0.5, 0.4638], ["C", 0.5, 0.8333, 0.4638], ["C", 0.5, 0.3333, 0.4638], ["C", 0.6667, 0.6667, 0.4638], ["C", 0.8333, 0.0, 0.4638], ["C", 0.6667, 0.1667, 0.4638], ["C", 0.8333, 0.5, 0.4638], ["C", 0.0, 0.8333, 0.4638], ["C", 0.0, 0.3333, 0.4638], ["Si", 0.1667, 0.6667, 0.4236], ["Si", 0.3333, 0.0, 0.4236], ["Si", 0.1667, 0.1667, 0.4236], ["Si", 0.3333, 0.5, 0.4236], ["Si", 0.5, 0.8333, 0.4236], ["Si", 0.5, 0.3333, 0.4236], ["Si", 0.6667, 0.6667, 0.4236], ["Si", 0.8333, 0.0, 0.4236], ["Si", 0.6667, 0.1667, 0.4236], ["Si", 0.8333, 0.5, 0.4236], ["Si", 0.0, 0.8333, 0.4236], ["Si", 0.0, 0.3333, 0.4236], ["C", 1.0, 0.5, 0.4102], ["C", 0.1667, 0.8333, 0.4102], ["C", 0.0, 0.0, 0.4102], ["C", 0.1667, 0.3333, 0.4102], ["C", 0.3333, 0.6667, 0.4102], ["C", 0.3333, 0.1667, 0.4102], ["C", 0.5, 0.5, 0.4102], ["C", 0.6667, 0.8333, 0.4102], ["C", 0.5, 1.0, 0.4102], ["C", 0.6667, 0.3333, 0.4102], ["C", 0.8333, 0.6667, 0.4102], ["C", 0.8333, 0.1667, 0.4102], ["Si", 1.0, 0.5, 0.3698], ["Si", 0.1667, 0.8333, 0.3698], ["Si", 0.0, 0.0, 0.3698], ["Si", 0.1667, 0.3333, 0.3698], ["Si", 0.3333, 0.6667, 0.3698], ["Si", 0.3333, 0.1667, 0.3698], ["Si", 0.5, 0.5, 0.3698], ["Si", 0.6667, 0.8333, 0.3698], ["Si", 0.5, 1.0, 0.3698], ["Si", 0.6667, 0.3333, 0.3698], ["Si", 0.8333, 0.6667, 0.3698], ["Si", 0.8333, 0.1667, 0.3698], ["C", 0.1667, 0.6667, 0.3564], ["C", 0.3333, 0.0, 0.3564], ["C", 0.1667, 0.1667, 0.3564], ["C", 0.3333, 0.5, 0.3564], ["C", 0.5, 0.8333, 0.3564], ["C", 0.5, 0.3333, 0.3564], ["C", 0.6667, 0.6667, 0.3564], ["C", 0.8333, 0.0, 0.3564], ["C", 0.6667, 0.1667, 0.3564], ["C", 0.8333, 0.5, 0.3564], ["C", 0.0, 0.8333, 0.3564], ["C", 0.0, 0.3333, 0.3564], ["H", 0.1667, 0.6667, 0.3336], ["H", 0.3333, 0.0, 0.3336], ["H", 0.1667, 0.1667, 0.3336], ["H", 0.3333, 0.5, 0.3336], ["H", 0.5, 0.8333, 0.3336], ["H", 0.5, 0.3333, 0.3336], ["H", 0.6667, 0.6667, 0.3336], ["H", 0.8333, 0.0, 0.3336], ["H", 0.6667, 0.1667, 0.3336], ["H", 0.8333, 0.5, 0.3336], ["H", 0.0, 0.8333, 0.3336], ["H", 0.0, 0.3333, 0.3336], ["Si", 0.0028, 0.5021, 0.0005], ["Si", 0.1675, 0.8401, 0.0014], ["Si", 0.999, 0.002, 0.9981], ["Si", 0.1735, 0.3367, 0.9994], ["Si", 0.3343, 0.6746, 0.0012], ["Si", 0.3326, 0.1687, 0.0001], ["Si", 0.5025, 0.5015, 0.9987], ["Si", 0.6634, 0.8384, 0.9988], ["Si", 0.5032, 0.01, 0.0012], ["Si", 0.6695, 0.3358, 0.9978], ["Si", 0.8318, 0.6665, 0.9999], ["Si", 0.8344, 0.1732, 0.0012], ["C", 0.1666, 0.6702, 0.0135], ["C", 0.3353, 0.0052, 0.0145], ["C", 0.1676, 0.1702, 0.0136], ["C", 0.3374, 0.5059, 0.0124], ["C", 0.5003, 0.8391, 0.0141], ["C", 0.5025, 0.3359, 0.0122], ["C", 0.6656, 0.6706, 0.0121], ["C", 0.8318, 0.0021, 0.0121], ["C", 0.6682, 0.1737, 0.0144], ["C", 0.8347, 0.5004, 0.0128], ["C", 0.997, 0.8331, 0.0136], ["C", 0.0064, 0.3372, 0.013], ["Si", 0.1664, 0.6673, 0.054], ["Si", 0.3337, 0.0013, 0.0541], ["Si", 0.1666, 0.1671, 0.0535], ["Si", 0.3345, 0.5008, 0.0534], ["Si", 0.5004, 0.8345, 0.054], ["Si", 0.5006, 0.3335, 0.0531], ["Si", 0.6663, 0.6677, 0.0532], ["Si", 0.833, 0.9998, 0.0531], ["Si", 0.6665, 0.1684, 0.054], ["Si", 0.8333, 0.4996, 0.0534], ["Si", 0.9991, 0.8332, 0.0535], ["Si", 0.0015, 0.3337, 0.0536], ["C", 0.1667, 0.5, 0.067], ["C", 0.3333, 0.8333, 0.067], ["C", 0.1667, 1.0, 0.067], ["C", 0.3333, 0.3333, 0.067], ["C", 0.5, 0.6667, 0.067], ["C", 0.5, 0.1667, 0.067], ["C", 0.6667, 0.5, 0.067], ["C", 0.8333, 0.8333, 0.067], ["C", 0.6667, 1.0, 0.067], ["C", 0.8333, 0.3333, 0.067], ["C", 0.0, 0.6667, 0.067], ["C", 0.0, 0.1667, 0.067], ["Si", 0.1667, 0.5, 0.1074], ["Si", 0.3333, 0.8333, 0.1074], ["Si", 0.1667, 1.0, 0.1074], ["Si", 0.3333, 0.3333, 0.1074], ["Si", 0.5, 0.6667, 0.1074], ["Si", 0.5, 0.1667, 0.1074], ["Si", 0.6667, 0.5, 0.1074], ["Si", 0.8333, 0.8333, 0.1074], ["Si", 0.6667, 1.0, 0.1074], ["Si", 0.8333, 0.3333, 0.1074], ["Si", 0.0, 0.6667, 0.1074], ["Si", 0.0, 0.1667, 0.1074], ["C", 0.1667, 0.6667, 0.1209], ["C", 0.3333, 0.0, 0.1209], ["C", 0.1667, 0.1667, 0.1209], ["C", 0.3333, 0.5, 0.1209], ["C", 0.5, 0.8333, 0.1209], ["C", 0.5, 0.3333, 0.1209], ["C", 0.6667, 0.6667, 0.1209], ["C", 0.8333, 0.0, 0.1209], ["C", 0.6667, 0.1667, 0.1209], ["C", 0.8333, 0.5, 0.1209], ["C", 0.0, 0.8333, 0.1209], ["C", 0.0, 0.3333, 0.1209], ["Si", 0.1667, 0.6667, 0.1612], ["Si", 0.3333, 0.0, 0.1612], ["Si", 0.1667, 0.1667, 0.1612], ["Si", 0.3333, 0.5, 0.1612], ["Si", 0.5, 0.8333, 0.1612], ["Si", 0.5, 0.3333, 0.1612], ["Si", 0.6667, 0.6667, 0.1612], ["Si", 0.8333, 0.0, 0.1612], ["Si", 0.6667, 0.1667, 0.1612], ["Si", 0.8333, 0.5, 0.1612], ["Si", 0.0, 0.8333, 0.1612], ["Si", 0.0, 0.3333, 0.1612], ["C", 1.0, 0.5, 0.1745], ["C", 0.1667, 0.8333, 0.1745], ["C", 0.0, 0.0, 0.1745], ["C", 0.1667, 0.3333, 0.1745], ["C", 0.3333, 0.6667, 0.1745], ["C", 0.3333, 0.1667, 0.1745], ["C", 0.5, 0.5, 0.1745], ["C", 0.6667, 0.8333, 0.1745], ["C", 0.5, 1.0, 0.1745], ["C", 0.6667, 0.3333, 0.1745], ["C", 0.8333, 0.6667, 0.1745], ["C", 0.8333, 0.1667, 0.1745], ["Si", 1.0, 0.5, 0.2149], ["Si", 0.1667, 0.8333, 0.2149], ["Si", 0.0, 0.0, 0.2149], ["Si", 0.1667, 0.3333, 0.2149], ["Si", 0.3333, 0.6667, 0.2149], ["Si", 0.3333, 0.1667, 0.2149], ["Si", 0.5, 0.5, 0.2149], ["Si", 0.6667, 0.8333, 0.2149], ["Si", 0.5, 1.0, 0.2149], ["Si", 0.6667, 0.3333, 0.2149], ["Si", 0.8333, 0.6667, 0.2149], ["Si", 0.8333, 0.1667, 0.2149], ["C", 0.1667, 0.6667, 0.2284], ["C", 0.3333, 0.0, 0.2284], ["C", 0.1667, 0.1667, 0.2284], ["C", 0.3333, 0.5, 0.2284], ["C", 0.5, 0.8333, 0.2284], ["C", 0.5, 0.3333, 0.2284], ["C", 0.6667, 0.6667, 0.2284], ["C", 0.8333, 0.0, 0.2284], ["C", 0.6667, 0.1667, 0.2284], ["C", 0.8333, 0.5, 0.2284], ["C", 0.0, 0.8333, 0.2284], ["C", 0.0, 0.3333, 0.2284], ["H", 0.1667, 0.6667, 0.2512], ["H", 0.3333, 0.0, 0.2512], ["H", 0.1667, 0.1667, 0.2512], ["H", 0.3333, 0.5, 0.2512], ["H", 0.5, 0.8333, 0.2512], ["H", 0.5, 0.3333, 0.2512], ["H", 0.6667, 0.6667, 0.2512], ["H", 0.8333, 0.0, 0.2512], ["H", 0.6667, 0.1667, 0.2512], ["H", 0.8333, 0.5, 0.2512], ["H", 0.0, 0.8333, 0.2512], ["H", 0.0, 0.3333, 0.2512], ["Si", 0.4396, 0.8112, 0.7826], ["Si", 0.5335, 0.3954, 0.7752], ["O", 0.6708, 0.1534, 0.8425], ["N", 0.9843, 0.3923, 0.7063], ["O", 0.5169, 0.4931, 0.6183], ["N", 0.0135, 0.0007, 0.9631], ["O", 0.3144, 0.1546, 0.9648], ["N", 0.7557, 0.9421, 0.7501], ["O", 0.2076, 0.3586, 0.964], ["O", 0.8727, 0.141, 0.8084], ["N", 0.522, 0.0178, 0.9642], ["Si", 0.6729, 0.4985, 0.9469], ["O", 0.2235, 0.8056, 0.8901], ["Si", 0.7072, 0.0499, 0.8222], ["N", 0.1433, 0.1834, 0.6699], ["N", 0.5064, 0.4833, 0.9607], ["Si", 0.3706, 0.6725, 0.8404], ["O", 0.8019, 0.1873, 0.6204], ["O", 0.9219, 0.5405, 0.7436], ["O", 0.7072, 0.3158, 0.8903], ["O", 0.7577, 0.7676, 0.8085], ["N", 0.1381, 0.019, 0.723], ["Si", 0.6743, 0.761, 0.8374], ["O", 0.484, 0.3282, 0.6647], ["O", 0.7123, 0.6933, 0.8652], ["Si", 0.8665, 0.3737, 0.733], ["O", 0.1812, 0.9817, 0.92], ["Si", 0.7865, 0.7355, 0.8972], ["Ti", 0.8158, 0.4678, 0.8155], ["N", 0.6721, 0.3346, 0.9587], ["Ti", 0.9205, 0.942, 0.7302], ["Ti", 0.0948, 0.2824, 0.7005], ["Si", 0.3021, 0.1638, 0.733], ["O", 0.0268, 0.495, 0.6181], ["O", 0.3085, 0.0302, 0.6623], ["Si", 0.5527, 0.1921, 0.7331], ["O", 0.1182, 0.3449, 0.7771], ["O", 0.6021, 0.0662, 0.7349], ["Si", 0.8477, 0.6185, 0.7608], ["Ti", 0.6729, 0.4544, 0.8761], ["N", 0.6245, 0.3027, 0.6186], ["N", 0.6637, 0.5545, 0.7592], ["O", 0.6279, 0.3794, 0.8012], ["O", 0.823, 0.5279, 0.8514], ["O", 0.824, 0.1959, 0.9675], ["O", 0.602, 0.1664, 0.6662], ["Si", 0.2681, 0.4122, 0.7586], ["O", 0.3912, 0.4179, 0.7796], ["O", 0.0317, 0.0411, 0.6191], ["O", 0.3112, 0.6398, 0.6201], ["O", 0.4289, 0.8111, 0.8612], ["Ti", 0.1482, 0.0077, 0.6823], ["N", 0.1609, 0.3373, 0.6192], ["Si", 0.4817, 0.8476, 0.9528], ["O", 0.1393, 0.8013, 0.621], ["Ti", 0.5339, 0.8392, 0.6533], ["Ti", 0.6555, 0.9101, 0.7071], ["O", 0.5215, 0.004, 0.6206], ["N", 0.3632, 0.8147, 0.7525], ["O", 0.5262, 0.2954, 0.8573], ["Si", 0.1639, 0.0048, 0.9537], ["O", 0.1944, 0.6831, 0.7052], ["O", 0.8014, 0.8541, 0.702], ["O", 0.8992, 0.7874, 0.7534], ["Si", 0.0755, 0.5485, 0.6869], ["O", 0.9618, 0.1378, 0.7173], ["O", 0.2519, 0.2936, 0.7325], ["N", 0.8389, 0.2499, 0.7608], ["O", 0.341, 0.7019, 0.9656], ["N", 0.7254, 0.1169, 0.9181], ["N", 0.5969, 0.9864, 0.7921], ["N", 0.6804, 0.9775, 0.6696], ["O", 0.0157, 0.5012, 0.9654], ["O", 0.5034, 0.6447, 0.8343], ["O", 0.7031, 0.3293, 0.7225], ["O", 0.6282, 0.8091, 0.6214], ["Si", 0.3467, 0.4166, 0.9432], ["O", 0.8581, 0.6663, 0.6217], ["Si", 0.4545, 0.1683, 0.6748], ["O", 0.628, 0.8366, 0.9632], ["O", 0.3333, 0.7257, 0.8107], ["Si", 0.4908, 0.3391, 0.6305], ["Si", 0.6829, 0.1722, 0.9486], ["O", 0.7602, 0.866, 0.9077], ["Si", 0.3978, 0.8781, 0.889], ["N", 0.4507, 0.2269, 0.758], ["Si", 0.705, 0.0636, 0.7617], ["Si", 0.0535, 0.5518, 0.9335], ["Si", 0.2305, 0.4802, 0.8927], ["Si", 0.164, 0.1905, 0.6339], ["O", 0.7057, 0.9257, 0.843], ["N", 0.7039, 0.5656, 0.9126], ["N", 0.4207, 0.1532, 0.7092], ["Si", 0.0979, 0.8221, 0.9062], ["O", 0.95, 0.4097, 0.81], ["O", 0.2877, 0.5383, 0.7367], ["N", 0.0969, 0.4819, 0.9084], ["O", 0.8001, 0.6323, 0.9656], ["O", 0.163, 0.4866, 0.6662], ["Ti", 0.6937, 0.747, 0.7715], ["Si", 0.9554, 0.2922, 0.7895], ["Si", 0.3352, 0.7088, 0.7248], ["O", 0.0086, 0.849, 0.6647], ["O", 0.4663, 0.0489, 0.8835], ["Si", 0.9991, 0.7268, 0.6432], ["O", 0.2541, 0.5317, 0.8595], ["N", 0.3403, 0.4372, 0.9088], ["Si", 0.1652, 0.4884, 0.6317], ["N", 0.4851, 0.8391, 0.9162], ["O", 0.0253, 0.6815, 0.9275], ["N", 0.323, 0.2053, 0.619], ["O", 0.1812, 0.8677, 0.9672], ["O", 0.9946, 0.6039, 0.6651], ["Si", 0.5908, 0.1914, 0.8682], ["O", 0.9578, 0.8058, 0.8899], ["Si", 0.6495, 0.1681, 0.6332], ["O", 0.9011, 0.6236, 0.7936], ["O", 0.5163, 0.7096, 0.7773], ["N", 0.4725, 0.7626, 0.6974], ["Si", 0.6748, 0.9485, 0.9151]]}, "structure_after_r2scan": {"lattice_angstrom": [[9.228, 5.328, 0.0], [-9.228, 5.328, 0.0], [0.0, 0.0, 46.866]], "sites_fractional": [["Si", 0.0014, 0.4958, 0.5836], ["Si", 0.161, 0.8262, 0.5863], ["Si", 0.0017, 0.0036, 0.585], ["Si", 0.1647, 0.3306, 0.5823], ["Si", 0.3306, 0.6622, 0.5841], ["Si", 0.3286, 0.1682, 0.5838], ["Si", 0.5022, 0.4991, 0.584], ["Si", 0.6611, 0.8272, 0.5874], ["Si", 0.4989, 0.9956, 0.5845], ["Si", 0.6603, 0.328, 0.5827], ["Si", 0.8366, 0.6641, 0.5869], ["Si", 0.8283, 0.1673, 0.5852], ["C", 0.1658, 0.6652, 0.5709], ["C", 0.3302, 0.9967, 0.5736], ["C", 0.1637, 0.1649, 0.5694], ["C", 0.3346, 0.499, 0.5708], ["C", 0.4971, 0.8292, 0.572], ["C", 0.4974, 0.3322, 0.5695], ["C", 0.67, 0.6665, 0.5728], ["C", 0.8295, 0.998, 0.5738], ["C", 0.6629, 0.1625, 0.5701], ["C", 0.8329, 0.497, 0.5722], ["C", 0.9987, 0.8331, 0.5726], ["C", 0.9962, 0.3289, 0.5704], ["Si", 0.1667, 0.6668, 0.5309], ["Si", 0.3325, 0.999, 0.5318], ["Si", 0.1661, 0.1664, 0.5302], ["Si", 0.334, 0.4999, 0.5307], ["Si", 0.4994, 0.8324, 0.5313], ["Si", 0.4993, 0.3331, 0.5302], ["Si", 0.668, 0.6671, 0.5317], ["Si", 0.8323, 0.9994, 0.532], ["Si", 0.666, 0.1657, 0.5305], ["Si", 0.8334, 0.4998, 0.5313], ["Si", 0.9996, 0.8332, 0.5317], ["Si", 0.9986, 0.3319, 0.5306], ["C", 0.1667, 0.5, 0.5177], ["C", 0.3333, 0.8333, 0.5177], ["C", 0.1667, 1.0, 0.5177], ["C", 0.3333, 0.3333, 0.5177], ["C", 0.5, 0.6667, 0.5177], ["C", 0.5, 0.1667, 0.5177], ["C", 0.6667, 0.5, 0.5177], ["C", 0.8333, 0.8333, 0.5177], ["C", 0.6667, 1.0, 0.5177], ["C", 0.8333, 0.3333, 0.5177], ["C", 0.0, 0.6667, 0.5177], ["C", 0.0, 0.1667, 0.5177], ["Si", 0.1667, 0.5, 0.4773], ["Si", 0.3333, 0.8333, 0.4773], ["Si", 0.1667, 1.0, 0.4773], ["Si", 0.3333, 0.3333, 0.4773], ["Si", 0.5, 0.6667, 0.4773], ["Si", 0.5, 0.1667, 0.4773], ["Si", 0.6667, 0.5, 0.4773], ["Si", 0.8333, 0.8333, 0.4773], ["Si", 0.6667, 1.0, 0.4773], ["Si", 0.8333, 0.3333, 0.4773], ["Si", 0.0, 0.6667, 0.4773], ["Si", 0.0, 0.1667, 0.4773], ["C", 0.1667, 0.6667, 0.4638], ["C", 0.3333, 0.0, 0.4638], ["C", 0.1667, 0.1667, 0.4638], ["C", 0.3333, 0.5, 0.4638], ["C", 0.5, 0.8333, 0.4638], ["C", 0.5, 0.3333, 0.4638], ["C", 0.6667, 0.6667, 0.4638], ["C", 0.8333, 0.0, 0.4638], ["C", 0.6667, 0.1667, 0.4638], ["C", 0.8333, 0.5, 0.4638], ["C", 0.0, 0.8333, 0.4638], ["C", 0.0, 0.3333, 0.4638], ["Si", 0.1667, 0.6667, 0.4236], ["Si", 0.3333, 0.0, 0.4236], ["Si", 0.1667, 0.1667, 0.4236], ["Si", 0.3333, 0.5, 0.4236], ["Si", 0.5, 0.8333, 0.4236], ["Si", 0.5, 0.3333, 0.4236], ["Si", 0.6667, 0.6667, 0.4236], ["Si", 0.8333, 0.0, 0.4236], ["Si", 0.6667, 0.1667, 0.4236], ["Si", 0.8333, 0.5, 0.4236], ["Si", 0.0, 0.8333, 0.4236], ["Si", 0.0, 0.3333, 0.4236], ["C", 1.0, 0.5, 0.4102], ["C", 0.1667, 0.8333, 0.4102], ["C", 0.0, 0.0, 0.4102], ["C", 0.1667, 0.3333, 0.4102], ["C", 0.3333, 0.6667, 0.4102], ["C", 0.3333, 0.1667, 0.4102], ["C", 0.5, 0.5, 0.4102], ["C", 0.6667, 0.8333, 0.4102], ["C", 0.5, 1.0, 0.4102], ["C", 0.6667, 0.3333, 0.4102], ["C", 0.8333, 0.6667, 0.4102], ["C", 0.8333, 0.1667, 0.4102], ["Si", 1.0, 0.5, 0.3698], ["Si", 0.1667, 0.8333, 0.3698], ["Si", 0.0, 0.0, 0.3698], ["Si", 0.1667, 0.3333, 0.3698], ["Si", 0.3333, 0.6667, 0.3698], ["Si", 0.3333, 0.1667, 0.3698], ["Si", 0.5, 0.5, 0.3698], ["Si", 0.6667, 0.8333, 0.3698], ["Si", 0.5, 1.0, 0.3698], ["Si", 0.6667, 0.3333, 0.3698], ["Si", 0.8333, 0.6667, 0.3698], ["Si", 0.8333, 0.1667, 0.3698], ["C", 0.1667, 0.6667, 0.3564], ["C", 0.3333, 0.0, 0.3564], ["C", 0.1667, 0.1667, 0.3564], ["C", 0.3333, 0.5, 0.3564], ["C", 0.5, 0.8333, 0.3564], ["C", 0.5, 0.3333, 0.3564], ["C", 0.6667, 0.6667, 0.3564], ["C", 0.8333, 0.0, 0.3564], ["C", 0.6667, 0.1667, 0.3564], ["C", 0.8333, 0.5, 0.3564], ["C", 0.0, 0.8333, 0.3564], ["C", 0.0, 0.3333, 0.3564], ["H", 0.1667, 0.6667, 0.3336], ["H", 0.3333, 0.0, 0.3336], ["H", 0.1667, 0.1667, 0.3336], ["H", 0.3333, 0.5, 0.3336], ["H", 0.5, 0.8333, 0.3336], ["H", 0.5, 0.3333, 0.3336], ["H", 0.6667, 0.6667, 0.3336], ["H", 0.8333, 0.0, 0.3336], ["H", 0.6667, 0.1667, 0.3336], ["H", 0.8333, 0.5, 0.3336], ["H", 0.0, 0.8333, 0.3336], ["H", 0.0, 0.3333, 0.3336], ["Si", 0.0024, 0.5009, 0.0007], ["Si", 0.1675, 0.839, 0.0016], ["Si", 0.9992, 0.0009, 0.9979], ["Si", 0.1735, 0.3362, 0.9996], ["Si", 0.3336, 0.6732, 0.0012], ["Si", 0.332, 0.1675, 0.0003], ["Si", 0.5027, 0.5002, 0.999], ["Si", 0.6632, 0.8362, 0.9991], ["Si", 0.5027, 0.0078, 0.0013], ["Si", 0.6689, 0.3334, 0.9982], ["Si", 0.8319, 0.6649, 0.0001], ["Si", 0.8343, 0.1713, 0.0014], ["C", 0.1663, 0.6692, 0.0135], ["C", 0.3354, 0.0042, 0.0146], ["C", 0.1673, 0.1695, 0.0136], ["C", 0.3376, 0.5056, 0.0124], ["C", 0.4998, 0.8372, 0.0142], ["C", 0.5021, 0.3344, 0.0124], ["C", 0.6662, 0.6695, 0.0123], ["C", 0.8318, 0.001, 0.0121], ["C", 0.668, 0.1716, 0.0145], ["C", 0.8345, 0.499, 0.013], ["C", 0.9967, 0.832, 0.0136], ["C", 0.0059, 0.336, 0.0131], ["Si", 0.1663, 0.6671, 0.0539], ["Si", 0.3339, 0.0011, 0.0541], ["Si", 0.1664, 0.167, 0.0535], ["Si", 0.3346, 0.5009, 0.0534], ["Si", 0.5002, 0.8341, 0.054], ["Si", 0.5005, 0.333, 0.0532], ["Si", 0.6663, 0.6675, 0.0532], ["Si", 0.833, 0.9995, 0.053], ["Si", 0.6663, 0.168, 0.0541], ["Si", 0.8333, 0.4992, 0.0535], ["Si", 0.9989, 0.8328, 0.0535], ["Si", 0.0015, 0.3334, 0.0536], ["C", 0.1667, 0.5, 0.067], ["C", 0.3333, 0.8333, 0.067], ["C", 0.1667, 1.0, 0.067], ["C", 0.3333, 0.3333, 0.067], ["C", 0.5, 0.6667, 0.067], ["C", 0.5, 0.1667, 0.067], ["C", 0.6667, 0.5, 0.067], ["C", 0.8333, 0.8333, 0.067], ["C", 0.6667, 1.0, 0.067], ["C", 0.8333, 0.3333, 0.067], ["C", 0.0, 0.6667, 0.067], ["C", 0.0, 0.1667, 0.067], ["Si", 0.1667, 0.5, 0.1074], ["Si", 0.3333, 0.8333, 0.1074], ["Si", 0.1667, 1.0, 0.1074], ["Si", 0.3333, 0.3333, 0.1074], ["Si", 0.5, 0.6667, 0.1074], ["Si", 0.5, 0.1667, 0.1074], ["Si", 0.6667, 0.5, 0.1074], ["Si", 0.8333, 0.8333, 0.1074], ["Si", 0.6667, 1.0, 0.1074], ["Si", 0.8333, 0.3333, 0.1074], ["Si", 0.0, 0.6667, 0.1074], ["Si", 0.0, 0.1667, 0.1074], ["C", 0.1667, 0.6667, 0.1209], ["C", 0.3333, 0.0, 0.1209], ["C", 0.1667, 0.1667, 0.1209], ["C", 0.3333, 0.5, 0.1209], ["C", 0.5, 0.8333, 0.1209], ["C", 0.5, 0.3333, 0.1209], ["C", 0.6667, 0.6667, 0.1209], ["C", 0.8333, 0.0, 0.1209], ["C", 0.6667, 0.1667, 0.1209], ["C", 0.8333, 0.5, 0.1209], ["C", 0.0, 0.8333, 0.1209], ["C", 0.0, 0.3333, 0.1209], ["Si", 0.1667, 0.6667, 0.1612], ["Si", 0.3333, 0.0, 0.1612], ["Si", 0.1667, 0.1667, 0.1612], ["Si", 0.3333, 0.5, 0.1612], ["Si", 0.5, 0.8333, 0.1612], ["Si", 0.5, 0.3333, 0.1612], ["Si", 0.6667, 0.6667, 0.1612], ["Si", 0.8333, 0.0, 0.1612], ["Si", 0.6667, 0.1667, 0.1612], ["Si", 0.8333, 0.5, 0.1612], ["Si", 0.0, 0.8333, 0.1612], ["Si", 0.0, 0.3333, 0.1612], ["C", 1.0, 0.5, 0.1745], ["C", 0.1667, 0.8333, 0.1745], ["C", 0.0, 0.0, 0.1745], ["C", 0.1667, 0.3333, 0.1745], ["C", 0.3333, 0.6667, 0.1745], ["C", 0.3333, 0.1667, 0.1745], ["C", 0.5, 0.5, 0.1745], ["C", 0.6667, 0.8333, 0.1745], ["C", 0.5, 1.0, 0.1745], ["C", 0.6667, 0.3333, 0.1745], ["C", 0.8333, 0.6667, 0.1745], ["C", 0.8333, 0.1667, 0.1745], ["Si", 1.0, 0.5, 0.2149], ["Si", 0.1667, 0.8333, 0.2149], ["Si", 0.0, 0.0, 0.2149], ["Si", 0.1667, 0.3333, 0.2149], ["Si", 0.3333, 0.6667, 0.2149], ["Si", 0.3333, 0.1667, 0.2149], ["Si", 0.5, 0.5, 0.2149], ["Si", 0.6667, 0.8333, 0.2149], ["Si", 0.5, 1.0, 0.2149], ["Si", 0.6667, 0.3333, 0.2149], ["Si", 0.8333, 0.6667, 0.2149], ["Si", 0.8333, 0.1667, 0.2149], ["C", 0.1667, 0.6667, 0.2284], ["C", 0.3333, 0.0, 0.2284], ["C", 0.1667, 0.1667, 0.2284], ["C", 0.3333, 0.5, 0.2284], ["C", 0.5, 0.8333, 0.2284], ["C", 0.5, 0.3333, 0.2284], ["C", 0.6667, 0.6667, 0.2284], ["C", 0.8333, 0.0, 0.2284], ["C", 0.6667, 0.1667, 0.2284], ["C", 0.8333, 0.5, 0.2284], ["C", 0.0, 0.8333, 0.2284], ["C", 0.0, 0.3333, 0.2284], ["H", 0.1667, 0.6667, 0.2512], ["H", 0.3333, 0.0, 0.2512], ["H", 0.1667, 0.1667, 0.2512], ["H", 0.3333, 0.5, 0.2512], ["H", 0.5, 0.8333, 0.2512], ["H", 0.5, 0.3333, 0.2512], ["H", 0.6667, 0.6667, 0.2512], ["H", 0.8333, 0.0, 0.2512], ["H", 0.6667, 0.1667, 0.2512], ["H", 0.8333, 0.5, 0.2512], ["H", 0.0, 0.8333, 0.2512], ["H", 0.0, 0.3333, 0.2512], ["Si", 0.4526, 0.8037, 0.7828], ["Si", 0.5486, 0.385, 0.7754], ["O", 0.6825, 0.1487, 0.8428], ["N", 0.9954, 0.3841, 0.7063], ["O", 0.517, 0.4882, 0.619], ["N", 0.0134, 0.9988, 0.9629], ["O", 0.3142, 0.1535, 0.965], ["N", 0.7672, 0.9311, 0.7514], ["O", 0.209, 0.358, 0.9643], ["O", 0.8838, 0.1333, 0.809], ["N", 0.5238, 0.0145, 0.9643], ["Si", 0.6736, 0.4942, 0.9473], ["O", 0.2292, 0.8084, 0.8891], ["Si", 0.7182, 0.044, 0.8229], ["N", 0.147, 0.1782, 0.6701], ["N", 0.5079, 0.4812, 0.961], ["Si", 0.3783, 0.6701, 0.8408], ["O", 0.8038, 0.1833, 0.6202], ["O", 0.936, 0.5311, 0.7445], ["O", 0.7182, 0.3124, 0.8902], ["O", 0.7671, 0.7592, 0.8095], ["N", 0.1502, 0.011, 0.7218], ["Si", 0.6832, 0.7556, 0.8382], ["O", 0.4877, 0.3197, 0.6653], ["O", 0.721, 0.6869, 0.8657], ["Si", 0.8799, 0.3649, 0.7336], ["O", 0.1868, 0.9822, 0.9201], ["Si", 0.7909, 0.7307, 0.8979], ["Ti", 0.833, 0.4617, 0.816], ["N", 0.6717, 0.3307, 0.959], ["Ti", 0.9298, 0.9319, 0.7304], ["Ti", 0.1036, 0.2718, 0.7016], ["Si", 0.3153, 0.1529, 0.7328], ["O", 0.0292, 0.493, 0.6181], ["O", 0.3125, 0.025, 0.663], ["Si", 0.5666, 0.1824, 0.7336], ["O", 0.1324, 0.3315, 0.778], ["O", 0.618, 0.0572, 0.7352], ["Si", 0.8629, 0.6115, 0.7613], ["Ti", 0.6862, 0.4525, 0.8761], ["N", 0.6251, 0.2994, 0.6187], ["N", 0.6785, 0.5464, 0.7599], ["O", 0.6463, 0.3699, 0.8009], ["O", 0.8366, 0.5255, 0.8513], ["O", 0.8237, 0.1929, 0.9677], ["O", 0.6085, 0.159, 0.6657], ["Si", 0.2816, 0.4001, 0.7591], ["O", 0.4062, 0.4077, 0.78], ["O", 0.0325, 0.0383, 0.6193], ["O", 0.3131, 0.6376, 0.6198], ["O", 0.4353, 0.8113, 0.8607], ["Ti", 0.1496, 0.9999, 0.6814], ["N", 0.1608, 0.3343, 0.6193], ["Si", 0.4831, 0.8447, 0.9528], ["O", 0.1405, 0.798, 0.6211], ["Ti", 0.5435, 0.833, 0.6546], ["Ti", 0.6588, 0.8986, 0.709], ["O", 0.5239, 0.0023, 0.6203], ["N", 0.3827, 0.8075, 0.7519], ["O", 0.54, 0.2951, 0.8571], ["Si", 0.1643, 0.0035, 0.9537], ["O", 0.2033, 0.6732, 0.7063], ["O", 0.8068, 0.843, 0.7032], ["O", 0.9124, 0.7795, 0.7537], ["Si", 0.0843, 0.5425, 0.6872], ["O", 0.9734, 0.1292, 0.7194], ["O", 0.266, 0.2831, 0.733], ["N", 0.854, 0.2416, 0.7614], ["O", 0.3398, 0.7011, 0.9656], ["N", 0.7269, 0.1126, 0.9186], ["N", 0.6091, 0.9785, 0.7927], ["N", 0.6879, 0.9691, 0.6719], ["O", 0.0137, 0.4989, 0.9656], ["O", 0.512, 0.6429, 0.8353], ["O", 0.7166, 0.3202, 0.7234], ["O", 0.6328, 0.8081, 0.6215], ["Si", 0.348, 0.4121, 0.9436], ["O", 0.8599, 0.6589, 0.6219], ["Si", 0.4618, 0.1605, 0.6751], ["O", 0.6257, 0.8296, 0.9637], ["O", 0.3424, 0.7189, 0.8103], ["Si", 0.4919, 0.3345, 0.6311], ["Si", 0.683, 0.1683, 0.9489], ["O", 0.7598, 0.8586, 0.9081], ["Si", 0.403, 0.8772, 0.8886], ["N", 0.4638, 0.2165, 0.7583], ["Si", 0.7201, 0.0555, 0.7626], ["Si", 0.0618, 0.5515, 0.9341], ["Si", 0.238, 0.4785, 0.8933], ["Si", 0.1647, 0.1881, 0.6339], ["O", 0.7164, 0.9206, 0.8439], ["N", 0.7088, 0.5601, 0.9129], ["N", 0.4361, 0.1438, 0.7097], ["Si", 0.1056, 0.8228, 0.9063], ["O", 0.9685, 0.4042, 0.8104], ["O", 0.2974, 0.526, 0.7373], ["N", 0.1047, 0.4801, 0.9092], ["O", 0.8007, 0.6292, 0.9658], ["O", 0.1739, 0.4888, 0.6658], ["Ti", 0.7051, 0.737, 0.7725], ["Si", 0.97, 0.2842, 0.7901], ["Si", 0.3449, 0.6954, 0.7249], ["O", 0.0063, 0.8402, 0.6648], ["O", 0.4735, 0.0485, 0.8832], ["Si", 0.0011, 0.7196, 0.6433], ["O", 0.2621, 0.531, 0.86], ["N", 0.3432, 0.4288, 0.9091], ["Si", 0.1684, 0.487, 0.6315], ["N", 0.488, 0.8366, 0.9161], ["O", 0.0387, 0.6841, 0.9278], ["N", 0.3237, 0.2027, 0.6195], ["O", 0.182, 0.8678, 0.9675], ["O", 0.0038, 0.6019, 0.6659], ["Si", 0.6016, 0.1888, 0.8681], ["O", 0.9623, 0.8034, 0.8908], ["Si", 0.6518, 0.1651, 0.6325], ["O", 0.9154, 0.6181, 0.7942], ["O", 0.5277, 0.7, 0.7781], ["N", 0.48, 0.7506, 0.6971], ["Si", 0.6782, 0.9454, 0.915]]}, "definitions": "The barrier for holes is the channel's valence edge less the insulator's, and that for electrons is the insulator's conduction edge less the channel's. By our own rule, the glass's valence edge passes over one filled level for every 20 anions, which in oxides usually puts it 0.2 to 0.7 eV under the highest, and with nitrogen can put it further. Its conduction edge passes over up to as many empty levels that are spread over fewer than ten atoms.", "run_times": ["r²SCAN and HSE06 on the channel's crystal (8 atoms): 8 s on 16 vCPUs (Intel Xeon).", "melt, quench and vibrations of the glass with PET-MAD, 6 runs (123 atoms): 1,747 to 1,955 s each on 4 vCPUs (AMD EPYC).", "r²SCAN relaxation of the glass in the DFT code, 6 runs (123 atoms): 165 to 798 s each on 16 vCPUs (Intel Xeon).", "levels of the glass in the DFT code, once with HSE06 and twice with dielectric-dependent PBE0, 6 runs (123 atoms): 426 to 1,666 s each on 16 vCPUs (Intel Xeon).", "melt and quench of the insulator on the channel with PET-MAD, 10 runs (288 atoms): 859 to 1,303 s each on 16 vCPUs (AMD EPYC, Intel Xeon).", "r²SCAN relaxation of the stack in the DFT code, 10 runs (384 atoms): 230 to 464 s each on 16 vCPUs (Intel Xeon)."]}